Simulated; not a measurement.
{"formula": "Al3Te3I", "space_group": "Pnma", "property": "band gap under pressure", "method": {"name": "r²SCAN+rVV10, from cells of slightly less and more volume with the shape and atoms relaxed, at 0 K", "program": "dft", "known_error": "In our tests of r²SCAN on nine mostly stiff crystals without moments, the gap's dE/d ln V was on average 1.0 eV from the measured one and its dE/dP 7 meV per GPa, though a soft crystal's error per GPa can be many times that."}, "notes": ["Its molecules, chains or layers are only weakly bound to one another, so the modulus, and any slope per GPa, is rough.", "The slopes leave out spin–orbit coupling, which can change them.", "The remaining notes are on the crystal's structure and ground state.", "The gap in r²SCAN+rVV10 is typically 20 to 30% too narrow, by our tests."], "caution": "Some of these results are doubtful; see the notes after them.", "structure": {"cell": {"a": 11.303, "b": 4.107, "c": 19.886}, "sites": [["Al", "4c", 0.0481, 0.25, 0.1008], ["Al", "4c", 0.1651, 0.25, 0.6324], ["Al", "4c", 0.169, 0.25, 0.9924], ["Te", "4c", 0.0923, 0.25, 0.8657], ["Te", "4c", 0.177, 0.25, 0.4996], ["Te", "4c", 0.2258, 0.25, 0.1904], ["I", "4c", 0.4521, 0.25, 0.8313]], "relaxed_in": "r²SCAN+rVV10", "starting_structure": "a measured one from the Crystallography Open Database"}, "values": {"gap_slope_with_pressure_meV_per_GPa": -47.7, "gap_slope_with_log_volume_eV": 0.76, "least_direct_gap_slope_with_log_volume_eV": 0.96, "hydrostatic_bulk_modulus_GPa": 16.0}, "ground_state": {"method": "r²SCAN+rVV10", "program": "dft", "energy_above_hull_meV_per_atom": 0, "band_gap_eV": 2.19, "band_gap_with_spin_orbit_eV": 2.16, "magnetic_order": "none"}, "notes_on_the_results": {"notes": ["With 2% less and more volume (steps of 0.02 in ln V), and the shape and atoms relaxed, the pressure changes by +0.35 and −0.29 GPa, which is a bulk modulus of 16.0 GPa. Each 1% of volume changes a by 0.34%, b by 0.14% and c by 0.52%.", "The r²SCAN+rVV10 gap changes by −16 meV when squeezed and by +15 meV when stretched, so dE/d ln V is 0.76 eV and dE/dP is −47.7 meV per GPa.", "The least direct gap changes by −20 meV when squeezed and by +19 meV when stretched, so its dE/d ln V is 0.96 eV and its dE/dP is −60.2 meV per GPa.", "A slope of under 1 eV in the volume is within the method's error, so even its sign is unsure."]}, "run_times": {"this_property": ["r²SCAN+rVV10 relaxation in a fixed cell, 6 runs (28 atoms, 40 k-points): from 24 s (1 step) to 95 s (5 steps) on 16 vCPUs (Intel Xeon), summing to 6.8 min.", "r²SCAN+rVV10 single point with band energies, 3 runs (28 atoms, 10 k-points, bands at 25 k-points): 13 to 35 s each on 16 vCPUs, summing to 78 s.", "Together these used 2.2 vCPU-hours."]}}